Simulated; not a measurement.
{"title": "On CoCl₂(10-14) with one added CoCl₂ unit, one Co atom takes 1 NMe₃", "sort": "ligand addition", "process": "A model of a step in thermal atomic layer etching. Materials and reagents are varied systematically, so this pair needn't be a known or workable etch.", "surface": "CoCl₂(10-14) with one added CoCl₂ unit. The reacting atom is the added Co. As prepared it has 4 Cl as neighbours, of which 1 Cl is terminal. But the starting surface here is a rebuilt form that a search found, 0.15 eV below the prepared one in r²SCAN+rVV10, in which the Co atom has moved 2.9 Å and has 4 Cl as neighbours.", "notation": "Each energy is that of its equation's right side less the left, so it's negative where energy is released. What isn't in square brackets is a gas. NMe₃ is trimethylamine.", "series": [{"series": "On chlorides, heavier halides and chlorinated surfaces, a metal atom takes 1 NMe₃", "what_changes": "the surface", "here": "CoCl₂(10-14) with one added CoCl₂ unit"}, {"series": "On CoCl₂(10-14) with one added CoCl₂ unit, one Co atom takes 1 of a neutral base", "what_changes": "the ligand", "here": "NMe₃"}, {"series": "On CoCl₂(10-14) with one added CoCl₂ unit, one Co atom takes one NMe₃ after another", "what_changes": "their number", "here": 1}], "method": {"slab": "The slab was cut from the crystal, at r²SCAN+rVV10's lattice, as a stoichiometric and nonpolar one whose ending the learned potential PET-MAD chose. Both its sides were relaxed in r²SCAN+rVV10 before its lowest atoms were held. One formula unit was then put on top, in the lowest place that the potential found, as a model of a rough surface. Its ions start in high spin, all parallel. The searches for lower electronic states keep that order, and no Hubbard U is used. For this record DFT relaxed all but the 18 held atoms of the slab's 75 (Co₂₅Cl₅₀), in a periodic cell of 12.70 by 12.70 Å at 67° (1.49 nm²) that is 30 Å high.", "dft": "Plane-wave PAW DFT in our DFT code, with a cutoff of 570 eV (around which the plane waves fade out), the Γ point alone, Gaussian smearing of 0.02 eV and a dipole correction. Each gas is one molecule in a box, at the same cutoff. Structures were converged on r²SCAN+rVV10's own forces, to 0.03 eV/Å unless a doubt says otherwise, by our optimiser, in which a learned potential only chooses the next point. Each energy is then a single point with a search for lower electronic states, magnetic ones included. The values in HSE06-D3(BJ), rev-vdW-DF2, RPBE and ωB97M-V are such single points on r²SCAN+rVV10's structures, and not those methods' own minima or saddles. RPBE has no dispersion term, so can put a state that dispersion binds, as it does a large adsorbed molecule, far too high.", "search": "Each changed surface was searched with the potential PET-MAD-S 1.6, learned from r²SCAN without spin, with D3(BJ) added, in 288 to 480 relaxations from random starts, short hot dynamics, ligands placed anew and hops of anions. That potential was shown Mg in place of Co, and Zn for the reacting atom. The lowest forms were then annealed and ranked again by a second learned potential, for further starts. Only forms in which every ligand is whole and bonded to the reacting atom, and no other metal atom has moved by over 1.6 Å, were counted. Those counts include a deeper search, from new starts and with more moves of anions, for the surface without its Co atom and 2 Cl. The vacancy was also searched without the limit on moves, which gained 0.1 eV at most. More starts were then made from these states' forms and their relatives' (with other ligands, or more or fewer, on this slab or a like one), and most were first relaxed and ranked with a second learned potential. Such a start led DFT to the given form of [the starting surface]. This record's counts and times leave out that ranking, and the starts that weren't kept. Molecules' shapes and spins were searched with the learned potential OrbMol-v2. DFT relaxed the lowest one or few of each, and its own lowest is given. A lower form may exist.", "crystal": "The bulk crystal is CoCl₂ in the space group R-3m, relaxed in r²SCAN+rVV10, with a 7×7×7 mesh of k-points. It starts as a ferromagnet, and its largest moment in μB ends at 2.7 in HSE06-D3(BJ), 2.5 in RPBE, 2.5 in rev-vdW-DF2, 2.6 in r²SCAN+rVV10 and 2.7 in ωB97M-V."}, "known_errors": ["This sort of step hasn't been checked against measurements on surfaces.", "A search with twice the effort and another seed led DFT to a form of one of the changed surfaces over 0.1 eV lower in 11 of 46 repeated cases (by up to 1.33 eV). Those repeats were made without any deeper search. On halides, slabs with 1.5 to 2.1 times the atoms changed 12 cases' energies by 0.076 eV on average (2.1% of their mean size), and by at most 0.22. VASP, on the same structures and where it found the same total moments, changed 26 cases' energies by 0.035 eV on average (1.3% of their mean size), and by at most 0.18. A finer k-mesh changed 24 cases' energies by 0.007 eV on average (0.2% of their mean size), and by at most 0.08.", "With two or more ligands on the atom, one search alone can miss a far lower form. ", "Molecules and crystals passed our check of the changes between like cases, against measured or tabulated enthalpies, which include the vibrations that these energies lack. r²SCAN+rVV10's mean errors, with their shares of the enthalpies' mean size, were 0.17 eV (5%) for 19 sublimations of halides, 0.10 eV (9%) for 13 gaseous dimers and adducts, 0.31 eV (33%) for 9 gas reactions that each exchange two to four F for Cl (half of it from InF₃ alone) and 0.33 eV (35%) for 4 reactions that form gaseous acetylacetonates. In the first two groups its values mostly lie above the enthalpies. On r²SCAN+rVV10's structures the four shares were 4, 8, 50 and 52% in HSE06-D3(BJ); 11, 10, 39 and 46% in rev-vdW-DF2; 43, 42, 41 and 53% in RPBE; 4, 5, 35 and 24% in ωB97M-V.", "Energies are electronic ones, extrapolated to no smearing, with no zero-point, thermal or entropy terms and no spin–orbit coupling. They hold for this slab and coverage, and the slab's size wasn't varied for this case.", "These are differences between minima. No barrier was calculated, nor any decomposition of the ligands, and each gas is the one written molecule, though some would condense or form larger ones."], "values": [{"quantity": "energy to take up the last ligand", "definition": "[the starting surface] + NMe₃ → [the surface with 1 NMe₃ on its Co atom]", "eV": {"r²SCAN+rVV10": -2.0, "HSE06-D3(BJ)": -2.05, "rev-vdW-DF2": -1.7, "RPBE": -0.98, "ωB97M-V": -2.2}, "agreement": "The 4 methods with dispersion agree on the sign, and span 0.50 eV, or 25% of r²SCAN+rVV10's value. RPBE, without dispersion, has the same sign as r²SCAN+rVV10."}, {"quantity": "energy for the atom to leave with its ligands", "definition": "[the surface with 1 NMe₃ on its Co atom] → [the surface without its Co atom and 2 Cl] + CoCl₂(NMe₃)", "eV": {"r²SCAN+rVV10": 2.13, "HSE06-D3(BJ)": 2.1, "rev-vdW-DF2": 1.85, "RPBE": 0.49, "ωB97M-V": 2.18}, "agreement": "The 4 methods with dispersion agree on the sign, and span 0.33 eV, or 15% of r²SCAN+rVV10's value. RPBE, without dispersion, has the same sign as r²SCAN+rVV10."}, {"quantity": "energy for the atom to leave as its plain halide", "definition": "[the starting surface] → [the surface without its Co atom and 2 Cl] + CoCl₂", "eV": {"r²SCAN+rVV10": 1.56, "HSE06-D3(BJ)": 1.38, "rev-vdW-DF2": 1.44, "RPBE": 0.37, "ωB97M-V": 1.33}, "agreement": "The 4 methods with dispersion agree on the sign, and span 0.23 eV, or 15% of r²SCAN+rVV10's value. RPBE, without dispersion, has the same sign as r²SCAN+rVV10."}, {"quantity": "energy of the whole removal from this site", "definition": "[the starting surface] + NMe₃ → [the surface without its Co atom and 2 Cl] + CoCl₂(NMe₃)", "eV": {"r²SCAN+rVV10": 0.13, "HSE06-D3(BJ)": 0.04, "rev-vdW-DF2": 0.15, "RPBE": -0.49, "ωB97M-V": -0.02}, "agreement": "The 4 methods with dispersion lie on both sides of zero, and span 0.17 eV, or 131% of r²SCAN+rVV10's value. RPBE, without dispersion, has the opposite sign to r²SCAN+rVV10."}, {"quantity": "energy of the whole removal from the bulk crystal", "definition": "[one Co atom's share of the bulk crystal] + NMe₃ → CoCl₂(NMe₃)", "eV": {"r²SCAN+rVV10": 0.87, "HSE06-D3(BJ)": 1.01, "rev-vdW-DF2": 0.59, "RPBE": -0.09, "ωB97M-V": 1.02}, "agreement": "The 4 methods with dispersion agree on the sign, and span 0.43 eV, or 49% of r²SCAN+rVV10's value. RPBE, without dispersion, has the opposite sign to r²SCAN+rVV10."}], "notes": ["With 1 NMe₃, the Co atom has moved 3.8 Å from its place in the rebuilt surface.", "In rev-vdW-DF2 a slab has next to no gap where r²SCAN+rVV10 gives it one, so those values are less sure.", "HSE06-D3(BJ)'s values are less sure, since the program warned of the starting surface, the surface with 1 NMe₃ on its Co atom and the surface without its Co atom and 2 Cl (dispersion reference change).", "D3's coefficients for Co switch near these structures, by a step of about 0.05 eV for each such atom, so HSE06-D3(BJ)'s values, and any that build on them, are less sure."], "states": {"about": "All of these are r²SCAN+rVV10's, unless a key names another method. An atom's number is its place in the cell, and a bonded neighbour is any atom within about 1.3 times the sum of the covalent radii. Atoms' moments are Hirshfeld's. A slab's gap and edges are those of the whole thin slab at its k-points, surface states and underside included, so they aren't the material's own. Where a molecule has no bound empty level, its LUMO is a state of its box. The dipole is the whole cell's, and is positive where its positive end is on top. Numbers differ from state to state. Positions are those of the reacting atom, its ligands and their bonded neighbours, or of the atoms around a vacancy, with the vacuum along +z.", "each": [{"state": "the starting surface", "formula": "Co₂₅Cl₅₀", "other_starts_relaxed_by_dft_lie_higher_by_eV": [0.15], "bonded_neighbours_Å": {"Co73": "Cl74 2.19, Cl75 2.19, Cl63 2.30, Cl45 2.39"}, "bonds_that_tie_it_to_the_surface_Å": {"Co73": [2.19, 2.19, 2.3, 2.39]}, "bader_charges_e": {"Co73": 1.1}, "moments_muB": {"cell": 75.0, "Co73": 2.51, "sizes on the other Co": "2.62 to 2.64"}, "gap_eV": {"r²SCAN+rVV10": 1.24, "HSE06-D3(BJ)": 3.71}, "band_edges_from_the_vacuum_eV": {"r²SCAN+rVV10": {"highest_filled": -6.59, "lowest_empty": -5.35}, "HSE06-D3(BJ)": {"highest_filled": -7.79, "lowest_empty": -4.08}}, "dipole_e_Å": -0.15, "positions_Å": "Cl45 9.24 -4.32 13.93; Cl63 7.39 -1.58 14.16; Co73 8.33 -3.00 15.70; Cl74 10.11 -1.91 16.36; Cl75 6.64 -4.23 16.36"}, {"state": "the surface with 1 NMe₃ on its Co atom", "formula": "Co₂₅C₃H₉NCl₅₀", "other_starts_relaxed_by_dft_lie_higher_by_eV": [0.29, 0.29], "bonded_neighbours_Å": {"Co73": "N76 2.01, Cl74 2.22, Cl60 2.23, Cl75 2.30"}, "bonds_that_tie_it_to_the_surface_Å": {"Co73": [2.22, 2.23, 2.3]}, "ligands'_bonds_to_metal_atoms_Å": ["NMe₃: N76–Co73 2.01"], "rise_from_its_starting_place_Å": 0.45, "bader_charges_e": {"Co73": 1.16, "N76": -1.07, "sum over the ligands": 0.17}, "moments_muB": {"cell": 75.0, "Co73": 2.56, "sizes on the other Co": "2.62 to 2.64"}, "gap_eV": {"r²SCAN+rVV10": 1.44, "HSE06-D3(BJ)": 3.87}, "band_edges_from_the_vacuum_eV": {"r²SCAN+rVV10": {"highest_filled": -5.62, "lowest_empty": -4.17}, "HSE06-D3(BJ)": {"highest_filled": -6.69, "lowest_empty": -2.82}}, "dipole_e_Å": 0.79, "positions_Å": "Cl60 12.80 0.07 16.33; Co73 10.58 0.04 16.15; Cl74 9.64 -1.97 16.34; Cl75 10.26 0.48 13.92; N76 9.66 1.52 17.16; C77 8.22 1.49 16.82; C78 9.84 1.32 18.61; C79 10.26 2.80 16.74; H80 7.80 0.53 17.11; H81 8.11 1.62 15.74; H82 7.70 2.30 17.33; H83 9.35 2.12 19.17; H84 10.91 1.32 18.84; H85 9.41 0.36 18.90; H86 9.78 3.63 17.26; H87 10.14 2.93 15.67; H88 11.33 2.80 16.97"}, {"state": "NMe₃", "formula": "C₃H₉N", "bader_charges_e": {"N1": -1.03}}, {"state": "the surface without its Co atom and 2 Cl", "formula": "Co₂₄Cl₄₈", "other_starts_relaxed_by_dft_lie_higher_by_eV": [1.27], "bonded_neighbours_Å": {"Cl62": "Co15 2.32, Co17 2.32", "Cl45": "Co7 2.42, Co17 2.49, Co15 2.49", "Co17": "Cl62 2.32, Cl63 2.32, Cl47 2.35, Cl49 2.49, Cl45 2.49", "Co15": "Cl62 2.32, Cl72 2.32, Cl44 2.35, Cl60 2.49, Cl45 2.49", "Cl72": "Co10 2.32, Co15 2.32", "Co10": "Cl61 2.32, Cl72 2.32, Cl58 2.35, Cl60 2.49, Cl59 2.49"}, "moments_muB": {"cell": 72.0, "sizes on the other Co": "2.62 to 2.64"}, "gap_eV": {"r²SCAN+rVV10": 1.56, "HSE06-D3(BJ)": 3.9}, "dipole_e_Å": 0.01, "positions_Å": "Co10 17.50 11.90 13.64; Co15 14.56 9.95 13.64; Co17 11.62 8.00 13.64; Cl45 14.06 7.51 13.74; Cl62 12.31 10.15 14.15; Cl72 15.25 12.10 14.15"}, {"state": "CoCl₂(NMe₃)", "formula": "CoC₃H₉NCl₂", "other_starts_relaxed_by_dft_lie_higher_by_eV": [0.0], "bonded_neighbours_Å": {"Co1": "N4 2.05, Cl3 2.12, Cl2 2.14"}, "bader_charges_e": {"Co1": 1.1, "Cl2": -0.64, "Cl3": -0.62, "N4": -1.07}, "moments_muB": {"molecule": 3.0, "Co1": 2.55, "Cl3": 0.18, "Cl2": 0.16}, "homo_lumo_gap_eV": {"r²SCAN+rVV10": 1.87, "HSE06-D3(BJ)": 4.29}, "positions_Å": "Co1 7.75 9.54 8.90; Cl2 6.22 9.70 7.40; Cl3 8.40 10.40 10.72; N4 8.93 8.02 8.20; C5 8.11 6.80 8.03; C6 10.03 7.75 9.15; C7 9.49 8.42 6.89; H8 7.69 6.52 8.99; H9 8.72 5.98 7.65; H10 7.30 7.01 7.34; H11 10.62 8.65 9.28; H12 9.61 7.47 10.11; H13 10.66 6.93 8.77; H14 10.13 7.63 6.49; H15 10.08 9.33 7.02; H16 8.67 8.63 6.20"}, {"state": "CoCl₂", "formula": "CoCl₂", "bonded_neighbours_Å": {"Co1": "Cl2 2.06, Cl3 2.06"}, "bader_charges_e": {"Co1": 1.06, "Cl3": -0.53}, "moments_muB": {"molecule": 3.0, "Co1": 2.58, "Cl2": 0.21, "Cl3": 0.21}}]}, "run_times": ["r²SCAN+rVV10 relaxation in our DFT code, with the learned potential PET-MAD choosing the steps, 10 runs (72 to 88 atoms): 349 to 1,624 s each on 16 vCPUs (AMD EPYC, AMD EPYC 9755, Intel Xeon).", "r²SCAN+rVV10 single point in our DFT code, with a search for lower electronic states, 10 runs (72 to 88 atoms): 265 to 727 s each on 16 vCPUs (AMD EPYC, AMD EPYC 9755, Intel Xeon).", "search for low forms with the learned potential PET-MAD and D3(BJ), 5 runs (72 to 88 atoms): 703 to 2,204 s each on 16 vCPUs (AMD EPYC, Intel Xeon).", "search for low forms with the learned potential PET-MAD and D3(BJ) (75 atoms): 936 s on 32 vCPUs (AMD EPYC).", "rev-vdW-DF2 single point in our DFT code, with a search for lower electronic states, 4 runs (72 to 88 atoms): 110 to 640 s each on 16 vCPUs (AMD EPYC, AMD EPYC 9755).", "RPBE single point in our DFT code, with a search for lower electronic states, 4 runs (72 to 88 atoms): 76 to 450 s each on 16 vCPUs (AMD EPYC, AMD EPYC 9755).", "HSE06-D3(BJ) single point in our DFT code, with a search for lower electronic states, 4 runs (72 to 88 atoms): 45 to 54 s each on one H100.", "ωB97M-V single point in our DFT code, with a search for lower electronic states, 3 runs (72 to 88 atoms): 138 to 156 s each on one H100.", "anneals by molecular dynamics, and relaxations with a learned potential, and not DFT, 3 runs (72 to 88 atoms): 56 to 110 s each on one shared H100.", "search for a molecule's low forms with the learned potential OrbMol-v2, 3 runs (3 to 16 atoms): 11 to 45 s each on 8 vCPUs (AMD EPYC).", "r²SCAN+rVV10 relaxation of a molecule in our DFT code, with the learned potential OrbMol-v2 choosing the steps, 4 runs (3 to 16 atoms): 27 to 379 s each on 16 vCPUs (AMD EPYC, Intel Xeon).", "r²SCAN+rVV10 single point of a molecule in our DFT code, with a search for lower electronic states, 2 runs (3 to 13 atoms): 40 to 79 s each on 8 vCPUs (AMD EPYC).", "rev-vdW-DF2 single point of a molecule in our DFT code, with a search for lower electronic states, 2 runs (3 to 13 atoms): 22 to 40 s each on 8 vCPUs (AMD EPYC).", "RPBE single point of a molecule in our DFT code, with a search for lower electronic states, 2 runs (3 to 13 atoms): 11 to 25 s each on 8 vCPUs (AMD EPYC).", "HSE06-D3(BJ) single point of a molecule in our DFT code, with a search for lower electronic states (13 atoms): 30 s on 8 vCPUs (AMD EPYC).", "ωB97M-V single point of a molecule in our DFT code, with a search for lower electronic states (13 atoms): 89 s on 8 vCPUs (AMD EPYC).", "ωB97M-V single point in our DFT code, with a search for lower electronic states (72 atoms): 126 s on one H200.", "r²SCAN+rVV10 single point of a molecule in our DFT code, with a search for lower electronic states, 2 runs (16 atoms): 172 to 251 s each on 16 vCPUs (Intel Xeon, Intel Xeon 6975P-C).", "rev-vdW-DF2 single point of a molecule in our DFT code, with a search for lower electronic states (16 atoms): 70 s on 16 vCPUs (Intel Xeon).", "RPBE single point of a molecule in our DFT code, with a search for lower electronic states (16 atoms): 65 s on 16 vCPUs (Intel Xeon).", "HSE06-D3(BJ) single point of a molecule in our DFT code, with a search for lower electronic states (16 atoms): 109 s on 16 vCPUs (AMD EPYC).", "ωB97M-V single point of a molecule in our DFT code, with a search for lower electronic states (16 atoms): 816 s on 16 vCPUs (Intel Xeon).", "HSE06-D3(BJ) single point of a molecule in our DFT code, with a search for lower electronic states (3 atoms): 17 s on one H200.", "ωB97M-V single point of a molecule in our DFT code, with a search for lower electronic states (3 atoms): 27 s on one H200.", "r²SCAN+rVV10 single point of the bulk crystal in our DFT code, with a search for lower electronic states (3 atoms): 8 s on 16 vCPUs (AMD EPYC).", "rev-vdW-DF2 single point of the bulk crystal in our DFT code, with a search for lower electronic states (3 atoms): 6 s on 16 vCPUs (AMD EPYC).", "RPBE single point of the bulk crystal in our DFT code, with a search for lower electronic states (3 atoms): 6 s on 16 vCPUs (AMD EPYC).", "HSE06-D3(BJ) single point of the bulk crystal in our DFT code, with a search for lower electronic states (3 atoms): 100 s on 16 vCPUs (AMD EPYC).", "ωB97M-V single point of the bulk crystal in our DFT code, with a search for lower electronic states (3 atoms): 30 s on one H200."]}